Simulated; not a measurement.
{"formula": "C12H10O4PbS2", "space_group": "C2/c", "property": "relaxed structure and formation energy", "method": {"name": "r²SCAN+rVV10", "program": "dft", "known_error": "On molecular and organic crystals with hydrogen in our tests, none with a Hubbard U, it put 14 formation energies 0.1 eV per atom below their measured enthalpies, and made volumes 5% too small, on average. Its competing phases and elements may have used any of our builds. Put on one zero, their energies agreed within 0.13 meV per atom in nine of ten, but about one magnetic run in fifty ended in another state."}, "notes": ["The values with spin–orbit coupling rest on a further run, with no atom moved. All the others leave it out.", "The hull is built from a list of measured and predicted phases of these elements, in the same method. Most of those were relaxed by a learned potential and then loosely by DFT, which in a few left the potential's cell as it was.", "Without spin–orbit coupling, which lowers free atoms of Tl, Pb, Bi and Po, the cohesive energy is too high.", "The formation energy leaves out zero-point energy, which matters with so much hydrogen.", "The cohesive energy is relative to free atoms, and not to free molecules.", "An organic compound can lie far above the hull and still keep, since its bonds change only over high barriers.", "The groups are judged by their atoms' distances, and leave out bonds to metals.", "A label such as H1 counts that element's sites, in the structure's order.", "The formation energy is relative to fcc Pb, H₂ molecules, graphite, O₂ molecules and orthorhombic S₈.", "Our list of phases has no other structure of this formula, so none was compared."], "caution": "Some of these results are doubtful; see the notes after them.", "structure": {"cell": {"a": 19.578, "b": 3.969, "c": 16.488, "beta": 90.18}, "sites": [["Pb", "4e", 0, 0.1614, 0.25], ["H", "8f", 0.0476, 0.4708, 0.0457], ["H", "8f", 0.0553, 0.0386, 0.0267], ["H", "8f", 0.12, 0.2564, 0.0827], ["H", "8f", 0.2383, 0.4446, 0.2783], ["H", "8f", 0.2305, 0.1907, 0.5784], ["C", "8f", 0.0845, 0.2712, 0.0317], ["C", "8f", 0.0974, 0.2537, 0.8784], ["C", "8f", 0.1216, 0.339, 0.9557], ["C", "8f", 0.1415, 0.3257, 0.8106], ["C", "8f", 0.2039, 0.4904, 0.8269], ["C", "8f", 0.2226, 0.4325, 0.4038], ["O", "8f", 0.0379, 0.1162, 0.8705], ["O", "8f", 0.1825, 0.5081, 0.4668], ["S", "8f", 0.1185, 0.2206, 0.7142]], "relaxed_in": "r²SCAN+rVV10", "before_relaxation": {"source": "a measured one from the Crystallography Open Database", "space_group": "C2/c", "cell": {"a": 19.397, "b": 4.131, "c": 16.584, "beta": 91.86}, "sites": [["Pb", "4e", 0, 0.1733, 0.25], ["H", "8f", 0.0534, 0.4517, 0.0382], ["H", "8f", 0.0622, 0.0696, 0.0264], ["H", "8f", 0.1203, 0.2717, 0.0751], ["H", "8f", 0.2306, 0.456, 0.2814], ["H", "8f", 0.2365, 0.1929, 0.5902], ["C", "8f", 0.0866, 0.2771, 0.0298], ["C", "8f", 0.0989, 0.2347, 0.8777], ["C", "8f", 0.1227, 0.3348, 0.9539], ["C", "8f", 0.1409, 0.3119, 0.8098], ["C", "8f", 0.2024, 0.4876, 0.825], ["C", "8f", 0.2217, 0.4234, 0.4011], ["O", "8f", 0.0403, 0.0802, 0.8701], ["O", "8f", 0.1831, 0.4955, 0.4649], ["S", "8f", 0.1164, 0.1996, 0.7147]]}}, "values": {"formation_energy_eV_per_atom": -0.241, "energy_above_hull_meV_per_atom": 269, "cohesive_energy_eV_per_atom": 4.95, "band_gap_eV": 1.88, "gap_is_direct": false, "least_direct_gap_eV": 1.9, "density_g_per_cm3": 2.54, "volume_Å3_per_atom": 11.04, "magnetic_order": "none", "formation_energy_with_spin_orbit_eV_per_atom": -0.232, "band_gap_with_spin_orbit_eV": 1.86, "least_direct_gap_with_spin_orbit_eV": 1.88, "covalent_groups_of_non_metals_per_formula_unit": {"C6H5O2S": 2}, "dimensions_of_bonding": 0, "is_polar": false, "nearest_neighbours_Å": {"H–C": 1.08, "C–O": 1.29, "C–C": 1.35, "C–S": 1.7, "Pb–O": 2.39}, "neighbours": {"Pb": "2 O at 2.39 Å (125° apart) and 2 S at 2.83 Å [PbO₂S₂, all to one side, with angles of 71, 80, 115 and 125°]", "H1, H2, H3, H4 and H5": "1 C at 1.08 to 1.10 Å", "C1": "3 H (2 at 1.09 and 1 at 1.10 Å) and 1 C at 1.48 Å", "C2 and C3": "1 O at 1.29 to 1.35 Å and 2 C at 1.40 to 1.48 Å", "C4": "2 C at 1.41 and 1.44 Å (118° apart) and 1 S at 1.70 Å", "C5": "1 H at 1.08 Å and 2 C at 1.35 and 1.41 Å (C–C–C 121°)", "C6": "1 H at 1.08 Å, 1 O at 1.34 Å and 1 C at 1.35 Å (O–C–C 121°)", "O1": "1 C at 1.29 Å and 1 Pb at 2.39 Å (C–O–Pb 124°)", "O2": "2 C at 1.34 and 1.35 Å (121° apart)", "S": "1 C at 1.70 Å and 1 Pb at 2.83 Å (C–S–Pb 99°)"}, "shortest_distances_of_other_pairs_Å": {"Pb–Pb": 3.97}, "lowest_mixture_of_other_formulas": [{"formula": "H2O", "space_group": "R-3", "share_of_atoms": 0.414, "formation_energy_eV_per_atom": -1.067, "structure_is_from": "the Materials Project"}, {"formula": "C", "share_of_atoms": 0.397}, {"formula": "CH4", "space_group": "I-43m", "share_of_atoms": 0.086, "formation_energy_eV_per_atom": -0.258, "structure_is_from": "the Materials Project"}, {"formula": "PbS", "space_group": "Fm-3m", "share_of_atoms": 0.069, "formation_energy_eV_per_atom": -0.671, "structure_is_from": "the Materials Project"}, {"formula": "S", "share_of_atoms": 0.035}], "energy_above_that_mixture_meV_per_atom": 269}, "measured": ["Measured at 100 K: a = 19.397 Å, b = 4.131 Å, c = 16.584 Å and β = 91.86° (Inorganic Chemistry, 2004; COD 4311768). The relaxed volume is 3.5% smaller. In the measured cell, the relaxed fractional coordinates put every atom but H within 0.16 Å of its measured place, and every H within 0.23 Å. A measured place of H is often rough, above all where it was found with X-rays, which hardly see H and put it too near the atom that it is bonded to."], "notes_on_the_results": {"notes": ["DFT reaches this structure both by itself and after a learned potential has taken the relaxation's first steps. No distortion of lower symmetry was looked for, except any that an order of spins or orbitals brings, so the crystal may be unstable against one.", "The strongest bonds, judged by their lengths, form separate PbH₁₀C₁₂O₄S₂ groups, and the shortest contact between those is H–H at 2.24 Å. Between atoms other than H it is C–O at 3.28 Å.", "No moments survive from a start with parallel spins.", "The band gap is indirect, from a point near k = (1, 0.28, 0) to a point near k = (1, 0.45, 0). At their nearest, the two edges' k-points lie 0.26 Å⁻¹ apart. The least direct gap lies at a point near k = (0.9, 0.42, 0.07). Here k is in the reciprocal axes of the conventional cell.", "In our tests on crystals of molecules, so narrow a gap in r²SCAN+rVV10 was typically 25 to 40% narrower than HSE06's, which may itself be too narrow."]}, "run_times": {"relaxation_and_ground_state": ["The learned potential PET-MAD, first guess at the structure, which DFT may not use (58 atoms): 54 s on 4 vCPUs (AMD EPYC).", "r²SCAN+rVV10 single point, 3 runs (58 atoms): from 8 s (10 k-points) to 26 s (15 k-points, spin-polarised) on 16 vCPUs (Intel Xeon), summing to 55 s.", "r²SCAN+rVV10 relaxation, 5 runs (58 atoms): from 20 s (20 k-points, 2 steps) to 47 s (15 k-points, 16 steps) on 16 vCPUs (Intel Xeon), summing to 2.8 min.", "r²SCAN+rVV10 single point with band energies, 3 runs (58 atoms, 20 k-points): from 12 s (bands at 31 k-points) to 31 s (bands at 45 k-points) on 16 vCPUs, summing to 56 s.", "r²SCAN+rVV10+SOC single point with band energies (58 atoms, 10 k-points, bands at 14 k-points): 19 s on 16 vCPUs (AMD EPYC).", "Together these used 83 vCPU-minutes."]}}